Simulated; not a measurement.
{"formula": "Li2Mg2PdCuSn2", "space_group": "P-4m2", "property": "orbital make-up of the electronic states", "method": {"name": "r²SCAN, with Löwdin's projections of the states", "program": "our DFT code", "known_error": "In our tests on 61 crystals, our DFT code and VASP agreed within 0.05 eV on a centre and 1 point on a share nine times in ten, but another choice of orbitals often changes a share by 10 to 60% of itself, and typically moves a centre by 0.1 eV, or by 0.3 for an early metal's d and 0.7 for a metal's p."}, "notes": ["Our DFT code projects the states on free atoms' orbitals, made orthogonal by Löwdin's method, and our own script averages over energy, so counts and shares are approximate.", "A shell's centre is the mean energy of the middle 80% of its filled states, over all its element's atoms, and its marks are the means around their 10% and 90% points. Its count includes its share of the bonds, so a formally empty shell has one too.", "Energies are from the Fermi level, and states are counted down to −12 eV, or −17 for Sn 5s and Sn 5p. A shell may have gaps between its marks, so its centre is a mean and needn't be a level. Weight in a distant band can pull a mark far out, and the centre too.", "Densities of states are of both spins, and are converged to about 5%, except beside narrow peaks and in dips. Those at the Fermi level are averaged over about 0.1 eV, so beside a steep edge they take in its tail.", "The rest of the states lies in shells that aren't named, such as most elements' outer s, or in no orbital, as between the atoms. Most metals' empty p shells aren't projected on, so their neighbours' counts and shares take in part of that weight.", "These states are calculated without spin–orbit coupling, which would split Sn 5p."], "structure": {"cell": {"a": 4.549, "c": 6.417}, "sites": [["Li", "1a", 0, 0, 0], ["Li", "1c", 0.5, 0.5, 0.5], ["Mg", "2g", 0, 0.5, 0.2465], ["Pd", "1b", 0.5, 0.5, 0], ["Cu", "1d", 0, 0, 0.5], ["Sn", "2g", 0, 0.5, 0.7441]], "relaxed_in": "r²SCAN", "starting_structure": "a calculated one from the Open Quantum Materials Database"}, "values": {"filled_shells": {"Pd 4d": {"electrons_per_atom": 9.5, "centre_eV": -3.58, "lower_mark_eV": -4.6, "upper_mark_eV": -2.2}, "Cu 3d": {"electrons_per_atom": 9.8, "centre_eV": -3.5, "lower_mark_eV": -4.1, "upper_mark_eV": -2.8}, "Sn 5s": {"electrons_per_atom": 1.5, "centre_eV": -8.0, "lower_mark_eV": -9.3, "upper_mark_eV": -3.2}, "Sn 5p": {"electrons_per_atom": 3.9, "centre_eV": -3.01, "lower_mark_eV": -5.4, "upper_mark_eV": -0.7}}, "states_at_the_fermi_level_per_eV_per_atom": 0.2, "mean_states_per_eV_per_atom_in_ranges_from_the_fermi_level": {"−1.5 to 0 eV": 0.29, "−0.3 to 0 eV": 0.21, "0 to 0.3 eV": 0.18, "0 to 1.5 eV": 0.14}, "shares_at_the_fermi_level_percent": {"Sn 5p": 62, "Pd 4d": 9, "Cu 3d": 4, "Sn 5s": 3, "the rest": 21}, "states_at_the_fermi_level_per_eV_per_atom_of_its_element": {"Pd 4d": 0.14, "Cu 3d": 0.068, "Sn 5s": 0.027, "Sn 5p": 0.49}}, "ground_state": {"method": "r²SCAN", "program": "our DFT code", "energy_above_hull_meV_per_atom": 6, "magnetic_order": "none"}, "notes_on_the_results": {"notes": ["Within 1.5 eV of the Fermi level the density of states, per eV and atom and averaged over about 0.1 eV, is highest (0.38) at −1.45 eV. Within 1.5 eV of the Fermi level it is lowest (0.11) at +0.55 eV."]}, "run_times": {"this_property": ["Our DFT code, r²SCAN single point with density of states (8 atoms, 384 k-points, 2,250-point k-mesh for the density of states): 37 s on 16 vCPUs (Intel Xeon)."]}}